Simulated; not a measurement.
{"material": "amorphous Hf₅₈Al₄₂ oxide", "family": "amorphous high-κ oxides", "design": {"base": "Hf", "second": "Al", "second_percent": 42, "third": null, "third_percent": 0, "fourth": null, "fourth_percent": 0, "nitrogen": 0}, "nominal_atomic_percent": {"Al": 15.05, "Hf": 20.79, "O": 64.16}, "method": "The learned potential PET-MAD-S 1.6 cooled 6 melts of about 101 atoms (starting temperature 4000 to 4400 K) at 87 to 97 K/ps, with its pressure corrected to DFT's, to 45% of their starting temperature, and then to 300 K in a few ps. r²SCAN+rVV10 then relaxed each glass's atoms and volume at 0 K. Springs kept the hot anions from pairing. So fast a quench leaves more disorder than a real glass has, and the composition may really crystallise or unmix. VASP then calculated the cells in r²SCAN+rVV10 at one k-point, without spin. A cell counts as relaxed if no force is over 0.15 eV/Å. A learned potential proposes how the ions follow a strain or a field, and directions in which it slides are pinned. That can leave one cell's modulus a fifth too high. The moduli are Voigt's averages, an upper bound. Neighbours are counted within 1.32 times the cation's usual distance to its three nearest anions, and their means are over the cations. The mean bond length averages each kind of bond's median. The formation energy is from the elements' crystals and molecules, whose runs had their own cutoff and k-meshes, with no correction. The electrons' responses are plain r²SCAN's. The spectrum is of independent electrons on a finer mesh, with the empty bands raised by HSE06's shift. Tauc's line is fitted where α is 30,000 to 200,000 per cm, and no gap is given where it ends well below the cells' lowest transitions. The index is at 633 nm, from ε∞ in a finite field, with that spectrum's dispersion.", "check_against_measurements": {"summary": "Against measurements on dense films and bulk glasses of oxides and oxynitrides, this method's mean error, and its root-mean-square error in a change, were: density 1% low and 5% (45 cases); Young's modulus 18% low and 21% (29 cases); index 1% high and 3% (34 cases); dielectric constant κ 3% low and 37% (76 cases); Tauc gap 13% low and 23% (31 cases, and 1 with no value). Over amorphous materials of all sorts, they were 1% high and 2% for 50 bond lengths, and 1% high and 13% for 53 coordination numbers. No formation energy or thermal conductivity was compared.", "properties": {"density": {"bar": "met", "least_change_taken_as_resolved": "12%"}, "Young's modulus": {"bar": "missed, with an error in a change of 21% (23% among films), against a bar of 11% and 64% for predicting no change", "least_change_taken_as_resolved": "26%"}, "refractive index": {"bar": "missed, with an error in a change of 4.1% among films, against a bar of 3.5% and 19% for predicting no change", "least_change_taken_as_resolved": "7%"}, "dielectric constant κ": {"bar": "missed, with an error in a change of 37% (45% among films), against a bar of 15% and 90% for predicting no change", "least_change_taken_as_resolved": "57%"}, "Tauc gap": {"bar": "missed, with an error in a change of 23%, against a bar of 9% and 39% for predicting no change", "least_change_taken_as_resolved": "26%"}, "mean bond length": {"bar": "missed, with an error in a change of 2.7% among films, against a bar of 2% and 22% for predicting no change", "least_change_taken_as_resolved": "4%"}, "mean coordination number": {"bar": "missed, with an error in a change of 13% (15% among films), against a bar of 10% and 69% for predicting no change", "least_change_taken_as_resolved": "17%"}}}, "density_g_per_cm3": {"mean": 7.508, "standard_error": 0.099, "cells": 6}, "youngs_modulus_gpa": {"mean": 155.589, "standard_error": 5.632, "cells": 6}, "refractive_index": {"mean": 1.969, "standard_error": 0.015, "cells": 4}, "static_dielectric_constant": {"mean": 16.113, "standard_error": 0.731, "cells": 4}, "tauc_gap_ev": {"mean": 5.729, "standard_error": 0.054, "cells": 4}, "mean_coordination": {"mean": 5.826, "standard_error": 0.075, "cells": 6}, "mean_bond_length_angstrom": {"mean": 2.012, "standard_error": 0.007, "cells": 6}, "formation_energy_ev_per_atom": {"mean": -3.533, "standard_error": 0.005, "cells": 6}, "reuss_lower_bound_on_youngs_modulus_gpa": 132.477, "neighbours": {"Al": {"O": {"number": 4.837, "median_distance_angstrom": 1.823}}, "Hf": {"O": {"number": 6.548, "median_distance_angstrom": 2.114}}, "O": {"Al": {"number": 1.141, "median_distance_angstrom": 1.823}, "Hf": {"number": 2.115, "median_distance_angstrom": 2.114}}}, "spectrum": {"note": "Near and below the gap it includes the defect states that so fast a quench leaves.", "photon_energy_ev": [4.7, 5.2, 5.7, 6.2, 6.7, 7.2, 7.7, 8.2, 8.7], "epsilon_2": [0.0, 0.0, 0.033, 0.267, 0.988, 2.17, 3.327, 3.984, 4.252]}, "notes_on_the_results": {"remarks": ["HSE06's highest filled and lowest empty levels at Γ, which may be a defect's, lie 5.56, 5.78, 5.43, 5.49 eV apart in the cells. It puts the six levels on each side of the gap 1.14 eV further apart, on average, than r²SCAN does.", "Tauc's line is fitted to the cells' mean r²SCAN spectrum of independent electrons, raised by that much, where α is 30,000 to 200,000 cm⁻¹. α first reaches 10,000 cm⁻¹ at 5.85 eV and 100,000 cm⁻¹ at 6.60 eV.", "The cells' own indices are 1.959, 1.961, 1.942, 2.012, and those cells' mean density is 7.538 g/cm³."]}, "run_times": ["melt and quench on the learned potential PET-MAD-S 1.6 (with VASP's single points, to correct its pressure), 4 runs (98 to 103 atoms): 2,919 to 6,478 s each on 4 vCPUs (AMD EPYC, Intel Xeon).", "r²SCAN+rVV10 relaxation in VASP, 6 runs (98 to 103 atoms): 214 to 1,431 s each on 16 vCPUs (AMD EPYC, Intel Xeon).", "r²SCAN response to a field in VASP, 4 runs (98 to 103 atoms): 679 to 1,940 s each on 16 vCPUs (AMD EPYC).", "r²SCAN+rVV10 force constants in VASP, 4 runs (98 to 103 atoms): 515 to 835 s each on 16 vCPUs (AMD EPYC, Intel Xeon).", "r²SCAN+rVV10 elastic constants in VASP, 6 runs (98 to 103 atoms): 656 to 1,142 s each on 16 vCPUs (AMD EPYC, Intel Xeon).", "HSE06 levels in VASP, 4 runs (98 to 103 atoms): 139 to 243 s each on 16 vCPUs (AMD EPYC, Intel Xeon).", "r²SCAN optical spectrum in VASP, 4 runs (98 to 103 atoms): 424 to 606 s each on 16 vCPUs (AMD EPYC, Intel Xeon).", "melt and quench on the learned potential PET-MAD-S 1.6, 2 runs (103 atoms): 4,311 to 4,903 s each on 4 vCPUs (Intel Xeon)."]}